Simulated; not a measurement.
{"formula": "Ba2Ca2BiSbS", "space_group": "I4mm", "property": "quasiparticle band gap", "method": {"name": "G₀W₀ from r²SCAN, without phonons or spin–orbit coupling, but for the values that name the coupling", "program": "dft", "known_error": "In our tests on nine simple compounds of Tl, Pb or Bi, G₀W₀ from r²SCAN was 0.3 eV too wide on average with spin–orbit coupling."}, "notes": ["For the gap with spin–orbit coupling, each band edge is moved as the coupling moves it in r²SCAN.", "The DFT code gives the quasiparticle levels, and our own scripts extrapolate them in plane waves and k-points and interpolate them onto a denser mesh of k-points.", "Coordinates of k are in the reciprocal axes of the conventional cell.", "The remaining notes are on the crystal's structure and ground state.", "The ground state's two gaps alone don't show whether spin–orbit coupling has inverted the bands."], "caution": "Some of these results are doubtful; see the notes after them.", "structure": {"cell": {"a": 5.241, "c": 18.062}, "sites": [["Ba", "2a", 0, 0, 0], ["Ba", "2a", 0, 0, 0.3472], ["Ca", "4b", 0, 0.5, 0.1715], ["Bi", "2a", 0, 0, 0.8003], ["Sb", "2a", 0, 0, 0.5471], ["S", "2a", 0, 0, 0.1733]], "relaxed_in": "r²SCAN+rVV10", "starting_structure": "a calculated one from the Open Quantum Materials Database"}, "values": {"band_gap_eV": 1.37, "gap_type": "direct, or nearly so", "valence_top_at": "zone-boundary point k = (0, 0, 1)", "conduction_bottom_at": "zone-boundary point k = (0, 0, 1)", "least_direct_gap_eV": 1.37, "numerical_error_eV": 0.06, "quasiparticle_weight_at_valence_top": 0.76, "quasiparticle_weight_at_conduction_bottom": 0.77, "gap_between_the_same_states_in_r²SCAN_eV": 0.83, "gap_between_the_same_states_with_bare_exchange_eV": 5.3, "band_gap_with_spin_orbit_eV": 0.97, "least_direct_gap_with_spin_orbit_eV": 0.97}, "ground_state": {"method": "r²SCAN+rVV10", "program": "dft", "energy_above_hull_meV_per_atom": 0, "band_gap_eV": 0.8, "band_gap_with_spin_orbit_eV": 0.39, "magnetic_order": "none"}, "notes_on_the_results": {"notes": ["G₀W₀ starts from r²SCAN without rVV10, whose gap on this structure is 0.83 eV.", "Other k-points, in another valley or along a flat band, lie so near an edge in energy that whether the gap is direct is too close to tell. Taken at face value, the valence band is 0.01 eV lower at a point near k = (0.08, 0, 0) than at the zone-boundary point k = (0, 0, 1).", "On 72 k-points, with the screening and the empty bands cut off at 100 eV, G₀W₀'s gap is an unconverged 1.24 eV. Extrapolating the mesh, from 32 and 72 points, changes that by +0.02 eV. Extrapolating the basis, by runs with harder PAW files and cutoffs of up to 260 eV on a coarser mesh, and by a remainder that is fitted to higher cutoffs in small cells, changes it by +0.12 eV. The numerical error is about ±0.06 eV, mostly from the basis.", "With the coupling, r²SCAN's least direct gap is 0.42 eV. Its bands are taken not to be inverted, since the states on the gap's two sides don't exchange their weights on the elements."]}, "run_times": {"this_property": ["G₀W₀@r²SCAN quasiparticle energies with their ground state, 4 runs (7 atoms): from 10 s (2×2×2 k-mesh, 601 bands, 100 eV screening cutoff) to 41 s (2×2×2 k-mesh, 1,239 bands, 165 eV screening cutoff) on 4 vCPUs (AMD EPYC), summing to 1.8 min.", "G₀W₀@r²SCAN quasiparticle energies with their ground state, 2 runs (7 atoms): 61 s (72 k-points, 601 bands, 100 eV screening cutoff) and 77 s (2×2×2 k-mesh, 2,407 bands, 260 eV screening cutoff) on 16 vCPUs (Intel Xeon).", "r²SCAN+rVV10 single point with band energies (7 atoms, 100 k-points, bands at 10 k-points): 6 s on 4 vCPUs (AMD EPYC).", "r²SCAN single point, 2 runs (7 atoms): 7 s (36 k-points) and 15 s (147 k-points) on 4 vCPUs (AMD EPYC).", "r²SCAN single point with band energies, 2 runs (7 atoms, 100 k-points): 15 s (bands at 10 k-points) and 25 s (bands at 61 k-points) on 4 vCPUs (AMD EPYC).", "r²SCAN+SOC single point with band energies (7 atoms, 75 k-points, with a search for the band edges over many further k-points): 12 s on 16 vCPUs (Intel Xeon).", "r²SCAN+SOC single point with band energies (7 atoms, 75 k-points, bands at 7 k-points): 14 s on 4 vCPUs (AMD EPYC).", "r²SCAN single point with band energies (7 atoms, 75 k-points, bands at 7 k-points): 6 s on 4 vCPUs (AMD EPYC).", "Together these used 53 vCPU-minutes."]}}